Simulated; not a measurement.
{"formula": "HfV2O7", "space_group": "Pa-3", "property": "point defect", "of": {"defect": "O vacancy", "site": ["O", "24d", 0.0634, 0.7039, 0.4078]}, "method": {"name": "HSE06 supercell at one k-point, with the atoms held where r²SCAN left them after a search in PBEsol, and corrected for its size, with a higher spin's energy counted from its closed shell's by a second code", "program": "VASP 6.6.1, with our DFT code for the band gap and the permittivities, our DFT code for the energy of a higher spin against its closed shell, and pydefect 0.10.1 for the correction", "known_error": "Seven anion vacancies' levels were 0.5 eV from measured ones on average. None of those checks against measurement had a state whose energy was counted from its closed shell's by a second code, as one is here."}, "notes": ["VASP then ran HSE06 on three of the defect's structures and on the perfect cell, with the atoms held. Those are the states that were stable in r²SCAN or might become so, and the hybrid hasn't tested any other charge. The valence-band top is the perfect cell's highest level, moved by r²SCAN's step from its k-point to the true top, and the gap of 4.1 eV is HSE06's by our DFT code. These values leave out spin–orbit coupling, which hardly changes the ground state's gap.", "In such a compound of V, HSE06's gap may be too wide as well as too narrow, and the levels' depths err with it.", "The remaining notes are on the crystal's structure and ground state.", "In our tests on thirteen oxides of pentavalent V, the gap in r²SCAN was from 13% narrower than the measured one to 30% wider, and more often wider."], "caution": "Some of these results are doubtful; see the notes after them.", "structure": {"cell": {"a": 8.874}, "sites": [["Hf", "4a", 0, 0, 0], ["V", "8c", 0.3854, 0.3854, 0.3854], ["O", "4b", 0.5, 0.5, 0.5], ["O", "24d", 0.0634, 0.7039, 0.4078]], "relaxed_in": "r²SCAN", "starting_structure": "a calculated one from the Materials Project"}, "values": {"host_band_gap_eV": 4.14, "stable_charges": [2, 1, 0], "further_charges_may_be_stable": true, "transition_levels": [{"charges": "+2/+1", "above_valence_band_eV": 3.06, "below_conduction_band_eV": 1.08}, {"charges": "+1/0", "above_valence_band_eV": 3.39, "below_conduction_band_eV": 0.75}]}, "ground_state": {"method": "r²SCAN", "program": "our DFT code", "energy_above_hull_meV_per_atom": 0, "magnetic_order": "none"}, "notes_on_the_results": {"notes": ["Charges from +2 to 0 were calculated, in a supercell of 80 atoms whose images lie 12.6 Å apart. There, at one mean-value k-point, away from Γ, VASP relaxed eight defect structures with PBEsol, and then, with r²SCAN, the best at each charge that the defect held. A relaxation stops, often at its first step in the second functional, once it is predicted to gain under 4 meV more in the first or 8 meV in the second, and that gain is counted. One that runs out of steps may have up to 50 meV left. The size correction (after Kumagai and Oba) uses a static permittivity of 14.4. Of two sites it is on the one that is lowest at a charge of +2, by 3.87 eV in PBEsol. Its other charges were started only there, and on another site its levels may differ.", "As the Fermi level rises through the gap, the defect's charge goes from +2 to +1, then 0. (+2/+1) lies 3.06 eV above the valence-band top and 1.08 eV below the conduction-band bottom. (+1/0) lies 3.39 eV above the valence-band top and 0.75 eV below the conduction-band bottom. No negative state was found to be stable in the gap.", "Counting from the valence-band top, the study from r²SCAN's energies, in the same gap, has (+2/+1) at 3.16 eV; (+1/0) at 3.78 eV.", "At a charge of +2, one O atom nearby moves 2.6 Å, into the empty site (so that the vacancy is then on that atom's site), and then has 1 V at 1.67 Å and 1 Hf at 2.16 Å. At a charge of +1, with one unpaired electron and 75% of the atoms' spin on one V, one O atom nearby moves 2.6 Å, into the empty site (so that the vacancy is then on that atom's site), and then has 1 V at 1.69 Å and 1 Hf at 2.12 Å. At a charge of 0, with two unpaired electrons and 86% of the atoms' spin on one V, its nearest V (at first 1.68 Å away) moves about 0.15 Å outwards.", "Where a closed shell's last filled and first empty orbitals lay close in energy and were at least partly localised, our DFT code relaxed it in r²SCAN both without spin and as a triplet. For the charge of 0, where they lay 0.26 eV apart, the triplet was then relaxed in VASP too, and there it lies 0.36 eV lower than the closed shell, and so takes its place. Our DFT code then ran HSE06 on both spins, each held at its own structure in r²SCAN. The higher spin's energy is VASP's for the closed shell plus our DFT code's difference, and its atoms' spins are our DFT code's, by Hirshfeld's partition. In HSE06 the triplet at 0 is 0.64 eV lower than the closed shell, and takes its place. No state with opposed spins and no net moment was sought.", "At a charge of +1, HSE06 leaves a force of 2.3 eV/Å, net of any in the perfect cell, on an atom, so that state might gain up to some tenths of an eV by relaxing.", "No run was made at a negative charge, since the search stops where PBEsol shows no level of the defect's own for more electrons, so such a state isn't ruled out.", "Each charge's spin was chosen at a k-point that splits degenerate levels, and in PBEsol unless another came close there or a triplet was run as above, so a higher one may be the true one. At a charge of +2 and +1 the vacancy has moved from the site that is named to a neighbouring one, which may be of another kind. Only the nearest neighbours are listed, so longer bonds may be left out."]}, "run_times": {"this_property": ["Our DFT code, HSE06 single point with band energies (40 atoms, 3×3×3 k-mesh, bands at 1 k-point): 2.8 min on 32 vCPUs (AMD EPYC).", "Our DFT code, r²SCAN single point with band energies (40 atoms, 32 k-points, bands at 4 k-points): 17 s on 4 vCPUs (AMD EPYC 9R45).", "Our DFT code, r²SCAN DFPT Γ-point phonons, permittivity and Born charges with their ground state (40 atoms, 3×3×3 k-mesh, further k-points of its own for the field's response): 12 min on 4 vCPUs (Intel Xeon Platinum 8259CL).", "pydefect, finite-size charge corrections, 9 runs: 2 s each on 4 vCPUs, summing to 18 s.", "Our DFT code, r²SCAN relaxation of a supercell's atoms, to compare its spins, 2 runs (79 atoms, 1 k-point): 88 s (2 steps) and 5.8 min (spin-polarised, 4 steps) on 4 vCPUs (Intel Xeon).", "Our DFT code, HSE06 single point of a supercell, to compare its spins, 2 runs (79 atoms, 1 k-point): 7.6 min and 13 min (spin-polarised) on 4 vCPUs (Intel Xeon).", "Its runs, timed or not, include those on the perfect crystal, and the semilocal search for the defect's structures."]}}